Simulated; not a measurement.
{"formula": "AgHgAsS3", "space_group": "Cc", "property": "Bader charges", "method": {"name": "r²SCAN, with Bader's analysis of the density", "program": "our DFT code", "known_error": "In our tests on over 100 crystals, our DFT code's and VASP's mean charges of an element differed by 0.01 e in the median, and by about 0.3 e at most, in perchlorates, where our DFT code's match a calculation with all the electrons."}, "notes": ["Sites are numbered by element in the order of the structure's list, and are given only where an element's atoms differ by 0.05 e or more.", "A Bader charge is not an oxidation state: in a salt it's usually smaller, and in an alloy it also counts how the atoms share the space.", "Our own script averages the atoms' charges, and gives any maximum of the density on a bond between two like atoms of a non-metal or metalloid to those atoms.", "The values leave out spin–orbit coupling.", "The remaining notes are on the crystal's structure and ground state.", "r²SCAN puts Cu's and Ag's filled d levels too high, so such a compound's gap is typically 0.6 to 1.1 eV too narrow, and can close."], "structure": {"cell": {"a": 6.701, "b": 11.339, "c": 7.848, "beta": 114.13}, "sites": [["Ag", "4a", 0, 0.0195, 0], ["Hg", "4a", 0.0231, 0.3189, 0.5332], ["As", "4a", 0.0278, 0.3528, 0.0485], ["S", "4a", 0.3953, 0.375, 0.1936], ["S", "4a", 0.4268, 0.0093, 0.1742], ["S", "4a", 0.469, 0.2855, 0.7377]], "relaxed_in": "r²SCAN", "starting_structure": "a measured one from the Crystallography Open Database"}, "values": {"mean_charges_e": {"Ag": 0.45, "Hg": 0.59, "As": 0.88, "S": -0.64}, "charges_of_unlike_sites_e": {"S1": -0.69, "S2": -0.61, "S3": -0.63}, "mean_basin_volumes_Å3": {"Ag": 21.0, "Hg": 23.6, "As": 19.2, "S": 24.1}}, "ground_state": {"method": "r²SCAN", "program": "our DFT code", "energy_above_hull_meV_per_atom": 4, "magnetic_order": "none"}, "run_times": {"this_property": ["Our DFT code, r²SCAN single point with Bader charges (12 atoms, 180 k-points): 16 s on 16 vCPUs (AMD EPYC)."]}}